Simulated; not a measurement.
{"formula": "Sc2MgCu2Au2Al", "space_group": "P-4m2", "property": "relaxed structure and formation energy", "method": {"name": "r²SCAN", "program": "our DFT code", "known_error": "On alloys and other crystals with few anions or none in our tests, it missed measured formation enthalpies by 0.05 eV per atom and volumes by 1.5% on average. Its competing phases and elements may have used any of our builds. Put on one zero, their energies agreed within 0.13 meV per atom in nine of ten, but about one magnetic run in fifty ended in another state."}, "notes": ["A learned potential took the relaxation's first steps, and DFT finished it. No distortion of lower symmetry was looked for, except any that an order of spins or orbitals brings, so the crystal may be unstable against one.", "The values with spin–orbit coupling rest on a further run, with no atom moved. All the others leave it out. In our tests on six compounds, our DFT code and VASP differed by 0.01 eV per atom on average in the coupling's effect on the formation energy.", "The hull is built from a list of measured and predicted phases of these elements, in the same method. Most of those were relaxed by a learned potential and then loosely by DFT, which in a few left the potential's cell as it was.", "In our tests the cohesive energies of 22 transition metals missed by 0.4 eV per atom on average, and a compound carries its elements' errors in proportion.", "The states at the Fermi level are averaged over about 0.1 eV.", "A label such as Sc1 counts that element's sites, in the structure's order.", "Our list of phases has no other structure of this formula, so none was compared."], "structure": {"cell": {"a": 4.519, "c": 6.529}, "sites": [["Sc", "1a", 0, 0, 0], ["Sc", "1c", 0.5, 0.5, 0.5], ["Mg", "1b", 0.5, 0.5, 0], ["Cu", "2g", 0, 0.5, 0.2656], ["Au", "2g", 0, 0.5, 0.7442], ["Al", "1d", 0, 0, 0.5]], "relaxed_in": "r²SCAN", "before_relaxation": {"source": "a calculated one from the Open Quantum Materials Database", "space_group": "P-4m2", "cell": {"a": 4.569, "c": 6.544}, "sites": [["Sc", "1a", 0, 0, 0], ["Sc", "1c", 0.5, 0.5, 0.5], ["Mg", "1b", 0.5, 0.5, 0], ["Cu", "2g", 0, 0.5, 0.2597], ["Au", "2g", 0, 0.5, 0.7428], ["Al", "1d", 0, 0, 0.5]]}}, "values": {"formation_energy_eV_per_atom": -0.541, "energy_above_hull_meV_per_atom": 66, "cohesive_energy_eV_per_atom": 4.04, "band_gap_eV": 0.0, "states_at_fermi_level_per_eV_per_atom": 0.49, "unenhanced_sommerfeld_coefficient_mJ_per_K2_per_mol_of_atoms": 1.16, "density_g_per_cm3": 8.25, "volume_Å3_per_atom": 16.66, "magnetic_order": "none", "formation_energy_with_spin_orbit_eV_per_atom": -0.561, "band_gap_with_spin_orbit_eV": 0.0, "states_at_fermi_level_with_spin_orbit_per_eV_per_atom": 0.48, "dimensions_of_bonding": 3, "is_polar": false, "nearest_neighbours_Å": {"Cu–Al": 2.73, "Sc–Cu": 2.73, "Sc–Au": 2.77, "Mg–Au": 2.81}, "neighbours": {"Sc1": "4 Au at 2.81 Å, 4 Cu at 2.85 Å, 4 Mg at 3.20 Å and 2 Al at 3.26 Å", "Sc2": "4 Cu at 2.73 Å, 4 Au at 2.77 Å, 4 Al at 3.20 Å and 2 Mg at 3.26 Å", "Mg": "4 Au at 2.81 Å, 4 Cu at 2.85 Å and 6 Sc (4 at 3.20 and 2 at 3.26 Å)", "Cu": "4 Sc (2 at 2.73 and 2 at 2.85 Å), 2 Al at 2.73 Å, 2 Mg at 2.85 Å and 5 Au (1 at 3.12 and 4 at 3.20 Å)", "Au": "4 Sc (2 at 2.77 and 2 at 2.81 Å), 2 Al at 2.77 Å, 2 Mg at 2.81 Å and 5 Cu (1 at 3.12 and 4 at 3.20 Å)", "Al": "4 Cu at 2.73 Å, 4 Au at 2.77 Å and 6 Sc (4 at 3.20 and 2 at 3.26 Å)"}, "lowest_mixture_of_other_formulas": [{"formula": "ScCu2Al", "space_group": "Fm-3m", "share_of_atoms": 0.5, "formation_energy_eV_per_atom": -0.435, "structure_is_from": "the Materials Project"}, {"formula": "ScMgAu2", "space_group": "Fm-3m", "share_of_atoms": 0.5, "formation_energy_eV_per_atom": -0.781, "structure_is_from": "the Materials Project"}], "energy_above_that_mixture_meV_per_atom": 66}, "notes_on_the_results": {"notes": ["The formation energy is relative to hcp Sc (ferromagnetic in r²SCAN, unlike the real metal; the moments lower that metal by about 40 meV per Sc atom), hcp Mg, fcc Cu, fcc Au and fcc Al.", "No lower state came from starting with parallel or opposed spins."]}, "run_times": {"relaxation_and_ground_state": ["The learned potential PET-MAD, first guess at the structure, which DFT may not use (8 atoms): 9 s on 4 vCPUs (AMD EPYC).", "Our DFT code, r²SCAN single point, 7 runs (8 atoms): from 10 s (256 k-points, light settings) to 18 s (640 k-points) on 4 vCPUs, summing to 1.7 min.", "Our DFT code, r²SCAN single point, 4 runs (16 atoms, 128 k-points, spin-polarised, light settings): 13 to 18 s each on 16 vCPUs (AMD EPYC), summing to 60 s.", "Our DFT code, r²SCAN relaxation (8 atoms, 256 k-points, 4 steps): 19 s on 4 vCPUs (Intel Xeon).", "Our DFT code, r²SCAN single point with band energies (8 atoms, 360 k-points, bands at 160 k-points): 31 s on 4 vCPUs (Intel Xeon).", "Our DFT code, r²SCAN single point with density of states (8 atoms, 245 k-points, 1,960-point k-mesh for the density of states): 13 s on 4 vCPUs (AMD EPYC).", "Our DFT code, r²SCAN+SOC single point with density of states (8 atoms, 245 k-points, 1,960-point k-mesh for the density of states): 30 s on 16 vCPUs (AMD EPYC).", "Together these used 36 vCPU-minutes."]}}